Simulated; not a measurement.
{"series": "A free film of polar orthorhombic (Pca2₁) HfO2 with (101) faces, 8 layers of cations thick, at its crystal's own lattice, with 2 × (H2O taken up) on each face of the cell", "what_changes": "what cancels the polarisation's bound charge", "about": "These values are gathered from the members' own records, and the series may have further members that aren't given here. A pair of members is compared in the methods that have both. The methods disagree on it if two put it in opposite orders, each by more than any stated margin, and it's otherwise too close to tell if one is within that margin. Signs are counted likewise. A percentage is null where the mean size is within the margin. Agreement between methods doesn't show that they're right.", "quantities": [{"quantity": "the film's energy over the compound's usual crystal, against free H2O at 0 K, in meV per cation", "methods_and_checks": [{"for": ["nothing"], "about": "Single points, in VASP unless another code is named, on r²SCAN+rVV10 structures that the learned potential PET-MAD searched, at 0 K with static nuclei. One-shot HSE06 is HSE06's energy and levels on r²SCAN+rVV10's orbitals, without self-consistency. r²SCAN+rVV10's adsorption energies of water, with no vibrations, against 10 heats measured on oxides' powders: 39% off on average (our mark is 25%), and 10 are too large in size; the changes between them are 59% off (mark 50%), and 26 of 33 go the right way. This missed our marks. r²SCAN+rVV10's adsorption energies of water and ammonia, with no vibrations, against 6 from thermal desorption off single faces of TiO2 and MgO: 24% off on average (our mark is 25%), and 5 are too large in size; the changes between them are 40% off (mark 50%), and 6 of 6 go the right way. This met our marks. r²SCAN+rVV10's surface energies with water, against 7 measured on powders: 62% off on average (our mark is 25%), and 0 are too large in size; the changes between them are 92% off (mark 50%), and 13 of 17 go the right way. This missed our marks. A search with twice the effort, from another seed, found a lower form, by over 0.02 J/m², in 3 of 34 films with an ending or moved ions that keep their phase. The largest gain was 0.09 J/m², or 8% of their mean surface energy. The records give the forms so found, but a film with no such start may have missed as much."}, {"for": ["1 × (H⁺ taken off on the polarisation's positive face and H⁺ added on its negative one)"], "about": "Single points, in VASP unless another code is named, on r²SCAN+rVV10 structures that the learned potential PET-MAD searched, at 0 K with static nuclei. One-shot HSE06 is HSE06's energy and levels on r²SCAN+rVV10's orbitals, without self-consistency. It hasn't been checked against measurements. A search with twice the effort, from another seed, found a lower form, by over 0.02 J/m², in 3 of 34 films with an ending or moved ions that keep their phase. The largest gain was 0.09 J/m², or 8% of their mean surface energy. The records give the forms so found, but a film with no such start may have missed as much."}], "members": [{"member": "nothing", "note": "A film that we count as having left this phase is 0.40 J/m² lower in r²SCAN+rVV10. Its faces have over 11 μC/cm² of uncancelled charge. Any faces with which it leaves its phase are passed over, so its faces needn't be those that it has at other thicknesses. The bare film that its change counts from is only metastable, 0.27 J/m² over one that has left the phase, in r²SCAN+rVV10.", "r²SCAN+rVV10": 221.5, "r²SCAN": 193.7, "PBEsol": 169.8, "LDA": 136.6, "one-shot HSE06": 194.5}, {"member": "1 × (H⁺ taken off on the polarisation's positive face and H⁺ added on its negative one)", "note": "The bare film that its change counts from is only metastable, 0.27 J/m² over one that has left the phase, in r²SCAN+rVV10.", "r²SCAN+rVV10": 148.6, "r²SCAN": 126.1, "PBEsol": 114.3, "LDA": 82.1, "one-shot HSE06": 136.7}], "agreement": {"margin": 3.0, "all methods": {"on_each_member's_sign": {"agree": 2, "disagree": 0}, "on_each_pair's_order": {"agree": 1, "disagree": 0}}, "r²SCAN against r²SCAN+rVV10": {"on_each_member's_sign": {"agree": 2, "disagree": 0}, "on_each_pair's_order": {"agree": 1, "disagree": 0}, "mean_difference": -25.2, "mean_absolute_difference_as_percent_of_the_mean_size": 13.6, "mean_absolute_difference_in_changes_between_members_as_percent_of_their_mean_size": 7.3}, "PBEsol against r²SCAN+rVV10": {"on_each_member's_sign": {"agree": 2, "disagree": 0}, "on_each_pair's_order": {"agree": 1, "disagree": 0}, "mean_difference": -43.0, "mean_absolute_difference_as_percent_of_the_mean_size": 23.2, "mean_absolute_difference_in_changes_between_members_as_percent_of_their_mean_size": 23.9}, "LDA against r²SCAN+rVV10": {"on_each_member's_sign": {"agree": 2, "disagree": 0}, "on_each_pair's_order": {"agree": 1, "disagree": 0}, "mean_difference": -75.7, "mean_absolute_difference_as_percent_of_the_mean_size": 40.9, "mean_absolute_difference_in_changes_between_members_as_percent_of_their_mean_size": 25.2}, "one-shot HSE06 against r²SCAN+rVV10": {"on_each_member's_sign": {"agree": 2, "disagree": 0}, "on_each_pair's_order": {"agree": 1, "disagree": 0}, "mean_difference": -19.5, "mean_absolute_difference_as_percent_of_the_mean_size": 10.5, "mean_absolute_difference_in_changes_between_members_as_percent_of_their_mean_size": 20.7}}}, {"quantity": "the film's gap, in eV", "methods_and_checks": ["Single points, in VASP unless another code is named, on r²SCAN+rVV10 structures that the learned potential PET-MAD searched, at 0 K with static nuclei. One-shot HSE06 is HSE06's energy and levels on r²SCAN+rVV10's orbitals, without self-consistency. The crystals' ionisation energies in HSE06, one-shot or self-consistent, against 9 from photoemission on oxides and GaN: 7% off on average (our mark is 10%), and 3 are too large in size; the changes between them are 71% off (mark 50%), and 24 of 27 go the right way. This missed our marks. A search with twice the effort, from another seed, found a lower form, by over 0.02 J/m², in 3 of 34 films with an ending or moved ions that keep their phase. The largest gain was 0.09 J/m², or 8% of their mean surface energy. The records give the forms so found, but a film with no such start may have missed as much. With hydrogen on the faces, the levels depend on which of several nearly tied arrangements is lowest. In 33 of our first 94 watered films with several forms, those within 0.1 eV of each other differed by over 0.5 eV in the vacuum's step, and by up to 1.9 eV, or 30% of an ionisation energy. One-shot gaps are wider than self-consistent ones by 10% in TiO2, 32% in CeO2, and within 5% of them in our other compounds that had both."], "members": [{"member": "nothing", "note": "A film that we count as having left this phase is 0.40 J/m² lower in r²SCAN+rVV10. Its faces have over 11 μC/cm² of uncancelled charge. Any faces with which it leaves its phase are passed over, so its faces needn't be those that it has at other thicknesses. The bare film that its change counts from is only metastable, 0.27 J/m² over one that has left the phase, in r²SCAN+rVV10.", "r²SCAN+rVV10": 3.03, "one-shot HSE06": 3.89}, {"member": "1 × (H⁺ taken off on the polarisation's positive face and H⁺ added on its negative one)", "note": "The bare film that its change counts from is only metastable, 0.27 J/m² over one that has left the phase, in r²SCAN+rVV10.", "r²SCAN+rVV10": 4.52, "one-shot HSE06": 5.32}], "agreement": {"margin": 0.05, "one-shot HSE06 against r²SCAN+rVV10": {"on_each_member's_sign": {"agree": 2, "disagree": 0}, "on_each_pair's_order": {"agree": 1, "disagree": 0}, "mean_difference": 0.83, "mean_absolute_difference_as_percent_of_the_mean_size": 22.0, "mean_absolute_difference_in_changes_between_members_as_percent_of_their_mean_size": 4.0}}}, {"quantity": "the vacuum's level beside the polarisation's negative face, over that beside its positive one, in eV", "methods_and_checks": ["Single points, in VASP unless another code is named, on r²SCAN+rVV10 structures that the learned potential PET-MAD searched, at 0 K with static nuclei. One-shot HSE06 is HSE06's energy and levels on r²SCAN+rVV10's orbitals, without self-consistency. It hasn't been checked against measurements. A search with twice the effort, from another seed, found a lower form, by over 0.02 J/m², in 3 of 34 films with an ending or moved ions that keep their phase. The largest gain was 0.09 J/m², or 8% of their mean surface energy. The records give the forms so found, but a film with no such start may have missed as much. With hydrogen on the faces, the levels depend on which of several nearly tied arrangements is lowest. In 33 of our first 94 watered films with several forms, those within 0.1 eV of each other differed by over 0.5 eV in the vacuum's step, and by up to 1.9 eV, or 30% of an ionisation energy."], "members": [{"member": "nothing", "note": "A film that we count as having left this phase is 0.40 J/m² lower in r²SCAN+rVV10. Its faces have over 11 μC/cm² of uncancelled charge. Any faces with which it leaves its phase are passed over, so its faces needn't be those that it has at other thicknesses. The bare film that its change counts from is only metastable, 0.27 J/m² over one that has left the phase, in r²SCAN+rVV10.", "r²SCAN+rVV10": 2.58, "r²SCAN": 2.58, "PBEsol": 2.38, "LDA": 2.37}, {"member": "1 × (H⁺ taken off on the polarisation's positive face and H⁺ added on its negative one)", "note": "The bare film that its change counts from is only metastable, 0.27 J/m² over one that has left the phase, in r²SCAN+rVV10.", "r²SCAN+rVV10": -1.46, "r²SCAN": -1.46, "PBEsol": -1.33, "LDA": -1.29}], "agreement": {"margin": 0.05, "all methods": {"on_each_member's_sign": {"agree": 2, "disagree": 0}, "on_each_pair's_order": {"agree": 1, "disagree": 0}}, "r²SCAN against r²SCAN+rVV10": {"on_each_member's_sign": {"agree": 2, "disagree": 0}, "on_each_pair's_order": {"agree": 1, "disagree": 0}, "mean_difference": 0.0, "mean_absolute_difference_as_percent_of_the_mean_size": 0.0, "mean_absolute_difference_in_changes_between_members_as_percent_of_their_mean_size": 0.0}, "PBEsol against r²SCAN+rVV10": {"on_each_member's_sign": {"agree": 2, "disagree": 0}, "on_each_pair's_order": {"agree": 1, "disagree": 0}, "mean_difference": -0.035, "mean_absolute_difference_as_percent_of_the_mean_size": 8.2, "mean_absolute_difference_in_changes_between_members_as_percent_of_their_mean_size": 8.2}, "LDA against r²SCAN+rVV10": {"on_each_member's_sign": {"agree": 2, "disagree": 0}, "on_each_pair's_order": {"agree": 1, "disagree": 0}, "mean_difference": -0.02, "mean_absolute_difference_as_percent_of_the_mean_size": 9.4, "mean_absolute_difference_in_changes_between_members_as_percent_of_their_mean_size": 9.4}}}, {"quantity": "the polar shift in the film's middle, as a percentage of the crystal's", "methods_and_checks": ["Single points, in VASP unless another code is named, on r²SCAN+rVV10 structures that the learned potential PET-MAD searched, at 0 K with static nuclei. One-shot HSE06 is HSE06's energy and levels on r²SCAN+rVV10's orbitals, without self-consistency. It hasn't been checked against measurements. A search with twice the effort, from another seed, found a lower form, by over 0.02 J/m², in 3 of 34 films with an ending or moved ions that keep their phase. The largest gain was 0.09 J/m², or 8% of their mean surface energy. The records give the forms so found, but a film with no such start may have missed as much. With hydrogen on the faces, the levels depend on which of several nearly tied arrangements is lowest. In 33 of our first 94 watered films with several forms, those within 0.1 eV of each other differed by over 0.5 eV in the vacuum's step, and by up to 1.9 eV, or 30% of an ionisation energy."], "members": [{"member": "nothing", "note": "A film that we count as having left this phase is 0.40 J/m² lower in r²SCAN+rVV10. Its faces have over 11 μC/cm² of uncancelled charge. Any faces with which it leaves its phase are passed over, so its faces needn't be those that it has at other thicknesses. The bare film that its change counts from is only metastable, 0.27 J/m² over one that has left the phase, in r²SCAN+rVV10.", "r²SCAN+rVV10": 51.0}, {"member": "1 × (H⁺ taken off on the polarisation's positive face and H⁺ added on its negative one)", "note": "The bare film that its change counts from is only metastable, 0.27 J/m² over one that has left the phase, in r²SCAN+rVV10.", "r²SCAN+rVV10": 102.0}]}]}